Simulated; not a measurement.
{"formula": "InAlO2", "space_group": "R-3m", "property": "phonon spectrum", "method": {"name": "harmonic phonons by finite displacements in r²SCAN", "program": "The DFT code for the forces and phonopy 4.13 for the interpolation, with our own scripts for the force constants and sums", "known_error": "In our tests on crystals that r²SCAN makes metals without moments, the entropy at 298 K was typically 2% from the measured one and at worst 13% too low (13 crystals), the highest optical frequency at Γ, without any longitudinal shift, typically 4% and at worst 14% (14), and the zone's boundary wasn't tested."}, "notes": ["The force constants are from frozen waves at 8 distinct wavevectors, on a superlattice that is at least 11 Å across.", "The electrons are smeared by 0.15 eV, which weakens any anomaly that comes from the Fermi surface.", "The sums over the modes are given whether or not the crystal survives to each temperature, and leave out anharmonicity, thermal expansion and the electrons' part.", "The k-points can move a metal's low modes far: in our tests a denser mesh raised one by half in one metal, and made a large imaginary one real in another.", "An instability that the Fermi surface causes between the calculated wavevectors could be missed, as could a weak one to a uniform strain.", "The Debye temperature is that of a Debye spectrum with the same mean frequency, and can lie far from the usual one, which rests on the sound waves.", "The dispersion's lines are in the reciprocal axes of the conventional cell, and run from Γ up to the wave that doubles the primitive cell. A point with * is interpolated, which is least sure for the lowest branches, and can make a real mode imaginary.", "Wavevectors q are in the reciprocal axes of the conventional cell."], "caution": "Some of these results are doubtful; see the notes after them.", "values": {"has_imaginary_modes": false, "highest_frequency_cm-1": 798, "optical_frequencies_at_gamma_cm-1": [85, 85, 262, 417, 417, 455, 455, 606, 685], "frequencies_at_zone_boundary_cm-1": {"q = (0, 0, 3/2)": [50, 50, 88, 88, 173, 274, 411, 411, 458, 458, 688, 798], "q = (0, 1/2, 1)": [106, 110, 214, 320, 321, 375, 432, 459, 506, 583, 621, 630], "q = (1/2, 0, 1/2)": [110, 123, 216, 315, 321, 369, 431, 456, 508, 579, 621, 630]}, "dispersion_cm-1": {"(ζ, 0, 0)": {"ζ = 0": [0, 0, 0, 85, 85, 262, 417, 417, 455, 455, 606, 685], "ζ = 3/8*": [102, 110, 201, 290, 309, 387, 431, 440, 500, 545, 606, 677], "ζ = 3/4": [83, 123, 157, 217, 271, 334, 404, 459, 484, 530, 608, 689], "ζ = 9/8*": [60, 93, 131, 136, 196, 275, 413, 439, 464, 514, 656, 718], "ζ = 3/2": [106, 110, 214, 320, 321, 375, 432, 459, 506, 583, 621, 630]}, "(ζ, ζ, 0)": {"ζ = 0": [0, 0, 0, 85, 85, 262, 417, 417, 455, 455, 606, 685], "ζ = 1/6*": [91, 95, 172, 248, 300, 356, 441, 451, 452, 571, 576, 678], "ζ = 1/4": [111, 137, 200, 305, 382, 423, 424, 453, 490, 568, 594, 639], "ζ = 1/3*": [112, 181, 182, 320, 419, 424, 459, 472, 477, 561, 604, 607], "ζ = 1/2": [106, 110, 214, 320, 321, 375, 432, 459, 506, 583, 621, 630]}, "(0, 0, ζ)": {"ζ = 0": [0, 0, 0, 85, 85, 262, 417, 417, 455, 455, 606, 685], "ζ = 3/8*": [19, 19, 65, 86, 86, 271, 417, 417, 455, 455, 608, 710], "ζ = 3/4*": [36, 36, 86, 86, 119, 279, 414, 414, 456, 456, 633, 753], "ζ = 9/8*": [46, 46, 87, 87, 158, 277, 412, 412, 458, 458, 670, 786], "ζ = 3/2": [50, 50, 88, 88, 173, 274, 411, 411, 458, 458, 688, 798]}}, "density_of_states": {"bin_width_cm-1": 40, "percent_of_modes": [0, 2, 12, 5, 5, 4, 4, 8, 3, 4, 14, 9, 5, 6, 6, 7, 3, 3, 0, 0]}, "mean_frequency_cm-1": 377, "mean_frequency_by_element_cm-1": {"In": 137, "Al": 408, "O": 481}, "debye_temperature_of_the_mean_frequency_K": 722, "widest_gap_cm-1": 0, "zero_point_energy_meV_per_atom": 70.0, "vibrational_free_energy_meV_per_atom": {"50 K": 70, "100 K": 69, "200 K": 61, "298 K": 46, "600 K": -35, "1000 K": -198}, "vibrational_entropy_J_per_K_mol_atoms": {"50 K": 1.1, "100 K": 4.2, "200 K": 11.3, "298 K": 17.9, "600 K": 32.7, "1000 K": 44.8}, "isochoric_heat_capacity_J_per_K_mol_atoms": {"50 K": 2.6, "100 K": 6.7, "200 K": 14.2, "298 K": 18.6, "600 K": 23.0, "1000 K": 24.2}, "isochoric_specific_heat_at_298_K_J_per_g_K": 0.428, "mean_on_site_force_constant_N_per_m": {"In": 147, "Al": 293, "O": 233}, "rms_displacement_along_one_axis_at_298_K_Å": {"In": 0.073, "Al": 0.059, "O": 0.063}, "rms_displacement_along_one_axis_at_0_K_Å": {"In": 0.035, "Al": 0.042, "O": 0.05}, "rms_displacement_by_axis_at_298_K_Å": {"In": {"c": 0.073, "perpendicular to c": 0.072}, "Al": {"c": 0.063, "perpendicular to c": 0.057}, "O": {"c": 0.062, "perpendicular to c": 0.064}}}, "structure": {"cell": {"a": 2.897, "c": 19.326}, "sites": [["In", "3a", 0, 0, 0], ["Al", "3b", 0, 0, 0.5], ["O", "6c", 0, 0, 0.117]], "relaxed_in": "r²SCAN", "starting_structure": "a calculated one from the Alexandria database"}, "ground_state": {"method": "r²SCAN", "program": "dft", "energy_above_hull_meV_per_atom": 66, "magnetic_order": "none"}, "notes_on_the_results": {"notes": ["The zone's boundary is listed only where a wave doubles the cell. The softest mode there has 100% of its kinetic energy on In, and moves the atoms mostly perpendicular to c. In moves furthest.", "The spectrum has no gap wider than 6 cm⁻¹.", "It's calculated as a metal, without LO–TO splitting, so if the real crystal has a gap, the top of each band of modes may be too low.", "The remaining notes are on the crystal's structure and ground state.", "The ground state's bands, in r²SCAN, touch or overlap only slightly, and that functional can close a real gap."]}, "run_times": {"this_property": ["r²SCAN single point (4 atoms, 3,200 k-points): 16 s on 4 vCPUs (AMD EPYC).", "r²SCAN single point, 33 runs: from 14 s (4 atoms, 3,200 k-points) to 64 s (16 atoms, 800 k-points) on 16 vCPUs (AMD EPYC), summing to 18 min.", "phonopy, phonon spectrum and thermal properties from given force constants (4 atoms): 1 s on 4 vCPUs (AMD EPYC).", "phonopy, phonon density of states from given force constants (4 atoms): 1 s on 4 vCPUs (AMD EPYC).", "phonopy, phonon dispersion from given force constants (4 atoms): 1 s on 4 vCPUs (AMD EPYC).", "Together these used 4.9 vCPU-hours."]}}